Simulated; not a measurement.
{"formula": "KNiAl2(PO4)3·2H2O", "space_group": "C2/c", "property": "lattice thermal conductivity", "of": {"temperature_K": 600}, "method": {"name": "the phonons' Boltzmann equation with three-phonon, four-phonon and isotope scattering but none by spins, and wave-like tunnelling between branches, on forces from r²SCAN+U", "program": "The DFT code, phono3py 4.13 and FourPhonon 1.3, with our own scripts for the force constants", "known_error": "In our tests near 300 K, some in PBEsol, crystals that were too anharmonic for this method or had imaginary modes came out at 0.3 to 4 times the measured value."}, "notes": ["The crystal is taken as perfectly ordered, and any mixing of its elements on one kind of site, as in a solid solution, would usually lower the conductivity, and greatly if their masses differ widely.", "The forces are those of the ferromagnetic state that was calculated, at 0 K. Heat that the spins carry is left out, and so is their scattering of phonons. That scattering would lower the lattice's part, above all where the spins are disordered. In our test at 300 K, MnF₂, MnO and MnTe, and NiO and Fe₂O₃ with a U, came out at 0.7 to 1.4 times their measured conductivities, but Cr₂O₃ at 3.4 times.", "Wavevectors q are in the reciprocal axes of the conventional cell.", "The remaining notes are on the crystal's structure and ground state.", "In our tests on oxides of divalent Mn or Ni, the gap in r²SCAN with a U was mostly too narrow, by up to 1.8 eV.", "r²SCAN+U can choose the wrong magnetic order, or give one to a crystal that really has none."], "caution": "Some of these results are doubtful; see the notes after them.", "structure": {"cell": {"a": 13.067, "b": 10.074, "c": 8.709, "beta": 107.88}, "sites": [["K", "4e", 0, 0.1361, 0.25], ["Ni", "4e", 0, 0.7777, 0.25], ["Al", "8f", 0.1712, 0.4234, 0.5724], ["H", "8f", 0.1461, 0.2773, 0.0471], ["H", "8f", 0.1498, 0.127, 0.9985], ["P", "4e", 0, 0.5027, 0.25], ["P", "8f", 0.2086, 0.1247, 0.6751], ["O", "8f", 0.0621, 0.4121, 0.3876], ["O", "8f", 0.0727, 0.3996, 0.6946], ["O", "8f", 0.0963, 0.0957, 0.6822], ["O", "8f", 0.1026, 0.2038, 0.9878], ["O", "8f", 0.2052, 0.4171, 0.1655], ["O", "8f", 0.2257, 0.0462, 0.5332], ["O", "8f", 0.2323, 0.2723, 0.6574]], "relaxed_in": "r²SCAN+U (U = 2.4 eV on Ni)", "starting_structure": "a calculated one from the Materials Project"}, "values": {"conductivity_W_per_m_K": null}, "ground_state": {"method": "r²SCAN+U", "program": "dft", "energy_above_hull_meV_per_atom": 0, "magnetic_order": "ferromagnetic", "kind_of_order_is_decided_in_this_method": false}, "notes_on_the_results": {"notes": ["The conductivity isn't settled, since the calculation gives its phonons a mean width of 15.1% of their frequencies, counting none as over 100%, which is too wide for the method, whose limit is 8%. That width may be the method's error, since the crystal has stiff bonds, with phonons up to 3574 cm⁻¹, and where such bonds swing, as in a molecular ion, this method can overstate four-phonon scattering. Without four-phonon scattering, whose calculated rates are unsure once they are so high, the mean width would be 4.5%. The fitted force constants give no imaginary phonon.", "The solution itself came to 1.68 W/(m K), as a mean over directions. That and the figures below may be far off, and count as no values. In our tests, crystals that were too anharmonic mostly came out at 0.4 to 0.9 times their measured conductivities, but CuI at 4 times. The force constants were fitted to the forces in 70 randomly displaced supercells, with Born charges found by perturbation theory with PBEsol+U, on the crystal as relaxed in that, with a U of 6.2 eV on Ni.", "By direction, the solution came to 1.64 W/(m K) along a, 1.66 along b and 1.81 along c, and its principal values are 1.56, 1.66 and 1.83. The lowest lies 14° from the normal to b and c.", "The heat capacity is 3.04 MJ/(m³ K). In displacements as large as classical thermal motion's, the cubic forces are 20% of the harmonic ones. The strongest bonds set that figure, which says little of a loosely held atom. Over all the modes, most of which carry little heat, the phonons' widths are on average 15.1% of their frequencies, and would be 4.5% without four-phonon scattering. Four-phonon collisions make 24% of the scattering of those that carry the heat.", "Half of the heat is carried by phonons below 66 cm⁻¹, and nine tenths below 398, in a spectrum that reaches 3574 and whose widest gap runs from 1650 to 3446. Half is carried by free paths of over 3.3 nm, in modes that hold 0.54% of the heat capacity. Half is carried by phonons that are faster than 2.5 km/s, and half by those that live longer than 1.1 ps. These medians follow whichever modes still carry the heat, so more scattering can raise them.", "By frequency, in steps of 50 cm⁻¹ from zero, the shares of the heat are 34, 28, 5, 5, 5, 6, 5, 4, 3 and 2%, with 3% above 500. By branch, counted from the lowest at each wavevector, the first 6 carry 21, 12, 8, 11, 4 and 1%, and the other 144 together 42%.", "These are the 8 modes with the largest shares of the heat on this mesh of 90 wavevectors, each with its number of equivalent wavevectors, its frequency, speed and lifetime, and their joint share: branch 1 at q = (0, 0, 1/5), ×2, 29 cm⁻¹, 3.6 km/s, 20 ps, 10.9%; branch 2 at q = (1/3, 0, −1/5), ×2, 37 cm⁻¹, 3.6 km/s, 6.8 ps, 4.2%; branch 1 at q = (1/3, 0, 0), ×2, 34 cm⁻¹, 3.5 km/s, 6.4 ps, 3.9%; branch 4 at q = (1/3, 1/3, −1/5), ×4, 62 cm⁻¹, 3.6 km/s, 2.5 ps, 3.2%; branch 2 at q = (0, 0, 1/5), ×2, 33 cm⁻¹, 4.1 km/s, 4.1 ps, 3.0%; branch 2 at q = (1/3, 0, 0), ×2, 39 cm⁻¹, 3.9 km/s, 3.9 ps, 2.8%; branch 4 at q = (1/3, 0, 0), ×2, 55 cm⁻¹, 5.8 km/s, 1.4 ps, 2.4%; branch 4 at q = (1/3, 1/3, 0), ×4, 58 cm⁻¹, 3.7 km/s, 1.6 ps, 2.2%. The modes nearest Γ also stand for the longer waves that the mesh misses, so their shares, and those of the lowest frequencies, depend on the mesh. The four-phonon rates are sampled at random, so the lifetime and share of a mode that is scattered mostly that way can be far off.", "It would be 16% higher without four-phonon scattering, the same with one isotope of each element, and the same by relaxation times. Tunnelling between modes gives 66% of it, or 1.1 W/(m K), which is left out of the shares of the heat above. Our own correction for the longest sound waves, which phono3py's mesh samples poorly, gives 6% of the conductivity. In grains of 100 nm, whose walls scatter every phonon, it is 1.62 W/(m K), or 96% as much. That includes 1.1 W/(m K) of tunnelling, which was calculated again with the walls' scattering added to the modes' widths. Of the heat in those grains, tunnelling aside, half is carried below 74 cm⁻¹ and nine tenths below 401, and the lowest three branches carry 36%. With tunnelling, the conductivity within such a grain is 1.58 W/(m K) along a, 1.64 along b and 1.70 along c. Tunnelling isn't calculated again for the mean values without four-phonon scattering and with one isotope of each element, but is held at 1.1 W/(m K).", "By the fitted force constants, the lowest optical mode at Γ is 50 cm⁻¹, with 91% of its kinetic energy on K; and the lowest mode of the waves that double the cell, at the zone-boundary point q = (1, 0, 0), is 46 cm⁻¹, with 84% of its kinetic energy on K and 12% on O. A mode can be low because its atoms are heavy, so these shares needn't show which atom is held most loosely.", "At 600 K its phonons are strongly damped. Heat then also shifts their frequencies, which is left out, and can change the value by a third or more. The widths and the four-phonon share may be too high, and the conductivity too low, since the crystal has stiff bonds, with phonons up to 3574 cm⁻¹, and where such bonds swing, as in a molecular ion, this method can overstate four-phonon scattering. Hydrogen's zero-point motion is large, and its effect on the force constants is left out. In our test, r²SCAN gave LiH 1.5 times its measured conductivity, and NaH 3 times a pressed pellet's.", "A separate calculation of its harmonic spectrum, by frozen waves, found no imaginary mode at its own wavevectors.", "The remaining notes are on the crystal's structure and ground state.", "The magnetic order is undecided, since the lowest states are too close to rank with confidence."]}, "run_times": {"this_property": ["Drawing of randomly displaced supercells: 8 s on 4 vCPUs (AMD EPYC).", "r²SCAN+U single point, 74 runs (spin-polarised): from 26 s (150 atoms, 2 k-points) to 4.8 min (250 atoms, 2 k-points) on 16 vCPUs, summing to 94 min.", "PBEsol+U single point, 2 runs (50 atoms, spin-polarised): 9 s (18 k-points) and 30 s (84 k-points) on 16 vCPUs (AMD EPYC).", "PBEsol+U relaxation (50 atoms, 18 k-points, spin-polarised, 6 steps): 22 s on 16 vCPUs (AMD EPYC).", "PBEsol+U single point with band energies, 2 runs (50 atoms, 84 k-points, bands at 61 k-points, spin-polarised): 58 to 67 s each on 16 vCPUs (AMD EPYC).", "PBEsol+U DFPT permittivity and Born charges with their ground state (50 atoms, 18 k-points, further k-points of its own for the field's response, spin-polarised): 1.7 min on 16 vCPUs (Intel Xeon).", "phono3py and FourPhonon, phonon Boltzmann transport with three-phonon scattering and randomly sampled four-phonon processes, after a fit of force constants to given forces (50 atoms, 90 three-phonon q-points): 29 min on 16 vCPUs (AMD EPYC).", "Together these used 34 vCPU-hours."]}}